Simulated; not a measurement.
{"formula": "CaGa2Si2", "space_group": "P-3m1", "property": "optical response and colour of a metal", "method": {"name": "r²SCAN", "program": "dft", "known_error": "In our tests on 21 metals, its reflectance near 633 nm missed the measured one by 4 percentage points in the median, but by 19 to 28 in copper, TiN and AuAl₂, and in an earlier test by 38 in VN."}, "notes": ["The spectrum is that of independent particles, without local fields or spin–orbit coupling. The free electrons' damping isn't calculated, but taken as 0.1 eV. The transitions between bands are smeared by 0.1 eV, and their lifetimes, which would smooth peaks and dips, are left out.", "A reflectance is a flat surface's at normal incidence, and the colour is that of its mirror reflection in daylight. They and ε are means over polarisations. The film is free-standing and has that mean ε, and the sunlight is AM1.5G. The sphere is far smaller than the wavelength, and a value for a range is a mean over photon energy.", "The lowest plasmon is taken as the first energy at which ε₁ rises through zero with an ε₂ under 2, or under 5 if that zero is sharp. The strongest peak of energy loss can lie far higher."], "values": {"unscreened_plasma_energy_of_free_electrons_eV": 2.76, "least_unscreened_plasma_energy_over_polarisations_eV": 2.32, "polarisation_of_plasmon_and_onset": "across c", "lowest_plasmon_eV": 0.76, "interband_onset_eV": null, "width_of_clear_window_above_plasmon_eV": 0.0, "reflectance_percent": {"450 nm": 56, "550 nm": 47, "633 nm": 49, "650 nm": 49}, "permittivity_at_633_nm": {"ε1": 15, "ε2": 19}, "interband_ε2": {"0.5 eV": 6.8, "0.75 eV": 1.8, "1 eV": 2.0, "1.25 eV": 4.0, "1.5 eV": 16, "2 eV": 19, "3 eV": 28, "5 eV": 9.0}, "colour_CIELAB": {"L*": 75, "a*": 4, "b*": -7, "C*": 8}, "sunlight_absorbed_by_an_opaque_piece_percent": 53, "daylight_through_a_10_nm_film_percent": 22, "width_of_hyperbolic_range_eV": 0.09, "absorption_of_a_small_sphere_in_water_um2_per_um3": {"400 to 700 nm": 7.4, "700 to 1350 nm": 1.8}, "mean_interband_ε2_from_800_to_2500_nm": 5.0}, "structure": {"cell": {"a": 4.118, "c": 7.122}, "sites": [["Ca", "1a", 0, 0, 0], ["Ga", "2d", "1/3", "2/3", 0.358], ["Si", "2d", "1/3", "2/3", 0.7317]], "relaxed_in": "r²SCAN", "starting_structure": "a calculated one from the Alexandria database"}, "ground_state": {"method": "r²SCAN", "program": "dft", "energy_above_hull_meV_per_atom": 97, "magnetic_order": "none"}, "notes_on_the_results": {"notes": ["The free electrons' plasma energy is 2.76 eV (3.0 across c and 2.3 along c). The plasmon is given for light polarised across c, where the crystal conducts best. With the transitions between bands, the lowest plasmon lies at 0.76 eV, where that polarisation's ε₁ rises through zero and ε₂, with the free electrons' part, is 3.6. With such a loss a zero counts only if its width is under a fifth of its energy, and this one's width is 0.12 eV, which depends on the assumed damping. By axis, the lowest plasmons are: 0.76 eV across c and none under 8 eV (a zero at 0.53 eV is too damped) along c.", "Up to 8 eV, the mean ε₂ of the transitions between bands has a local peak of 32 at 2.8 eV. For light polarised across c, the ε₂ of the transitions between bands is already over 1 at 0.3 eV, the lowest energy that is looked at, so no onset is given. It is over 1 at the plasmon, so no clear window, in which it would stay under 1, opens there.", "At 633 nm, depending on the polarisation, it reflects 47% across c and 54% along c, a contrast of 7 points.", "Between 0.5 and 5 eV, a small sphere of it in water absorbs with its most prominent peak at 0.72 eV, where its cross-section for each volume is 12 μm² per μm³ and ε is −2.8 + 4.3i for the polarisation that absorbs most. By 5 eV that cross-section has risen further, to 50. The sphere's plasmon needs ε₁ near −3.5 and a small ε₂.", "From 0.59 eV to 0.68 eV the crystal is hyperbolic: ε₁ is negative for one polarisation and positive for another, and in both larger in size than ε₂. The loss matters least at 0.61 eV, where ε is −12 + 7.8i across c and 6.0 + 3.9i along c. Its lower end is set by the positive ε₁, and just beyond it ε is 3.9 + 4.4i along c. Its upper end is set by the negative ε₁, and just beyond it ε is −5.0 + 5.0i across c."]}, "run_times": {"this_property": ["r²SCAN single point with independent-particle optics (5 atoms, 648 k-points, 59 bands, k·p interpolation between the k-points): 62 s on 4 vCPUs (Intel Xeon)."]}}